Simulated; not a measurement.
{"formula": "ErWC2", "space_group": "Pnma", "property": "plasma frequency and Fermi velocity", "method": {"name": "r²SCAN", "program": "Our DFT code and BoltzTraP2 26.3.1", "known_error": "In our tests on 28 metals, its plasma frequencies missed the measured ones by 13% in the median and were mostly too high, most of all in the magnets Fe and FeSn, at 1.7 and 2.6 times the measured."}, "notes": ["BoltzTraP2 interpolated the bands from 460 irreducible k-points. The sums over the Fermi surface are at 300 K, without spin–orbit coupling. The plasma frequency is Drude's, unscreened. All electrons are taken to have one mean free path λ, which isn't calculated. Correlations that make electrons heavier are left out.", "The remaining notes are on the crystal's structure and ground state.", "Er is calculated as trivalent, with its 4f electrons held in the core, so their moment and levels are left out. Its PAW file is pslibrary's, regenerated with an added f projector that was set by agreement with VASP.", "The ground state's values with spin–orbit coupling are our DFT code's without it, plus the changes that VASP finds in r²SCAN, since our DFT code can't add it with our PAW files that hold 4f electrons in the core."], "values": {"plasma_frequency_eV": 3.31, "rms_fermi_velocity_1e5_m_per_s": 4.44, "resistivity_times_mean_free_path_1e-16_ohm_m2": 21.4, "lowest_plasma_frequency_eV": 2.58, "highest_plasma_frequency_eV": 3.84, "resistivity_times_mean_free_path_along_best_axis_1e-16_ohm_m2": 17.0, "resistivity_times_mean_free_path_along_worst_axis_1e-16_ohm_m2": 31.5}, "structure": {"cell": {"a": 5.68, "b": 3.338, "c": 10.725}, "sites": [["Er", "4c", 0.0866, 0.25, 0.1372], ["W", "4c", 0.4011, 0.25, 0.8891], ["C", "4c", 0.1586, 0.25, 0.7529], ["C", "4c", 0.2259, 0.25, 0.4848]], "relaxed_in": "r²SCAN", "starting_structure": "a calculated one from the Materials Project"}, "ground_state": {"method": "r²SCAN", "program": "our DFT code", "energy_above_hull_meV_per_atom": 0, "magnetic_order_without_4f_moments": "none"}, "notes_on_the_results": {"notes": ["The plasma frequency is 3.84 eV along b, 3.40 along c and 2.58 along a, with a root mean square of 3.31. On their own k-mesh, these sums have 0.27 states per eV and atom at the Fermi level.", "The resistivity times λ is 17.0 × 10⁻¹⁶ Ω m² along b, 20.2 along c and 31.5 along a, with a harmonic mean of 21.4."]}, "run_times": {"this_property": ["Our DFT code, r²SCAN single point with band energies, 5 runs (16 atoms, 240 k-points): from 12 s (bands at 193 k-points) to 23 s (bands at 320 k-points) on 16 vCPUs (AMD EPYC), summing to 80 s.", "BoltzTraP2, band interpolation and Boltzmann transport, 3 runs (16 atoms, 5 bands): from 5 s (78 irreducible k-points) to 5 s (460 irreducible k-points) on 4 vCPUs (AMD EPYC), summing to 15 s.", "Together these used 22 vCPU-minutes."]}}